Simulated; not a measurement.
{"formula": "BaCo2(P2O7)2", "space_group": "P-1", "property": "electric field gradients and quadrupole couplings", "method": {"name": "r²SCAN+U (U = 2.3 eV on Co)", "program": "dft", "known_error": "In our tests on 74 crystals, none a known magnet or with a U, 83 quadrupole couplings lay typically 10% from the measured ones, but small ones can be far off, and in four salts with nearly degenerate d orbitals Fe's Mössbauer splittings were mostly 1.6 to 3 times too large."}, "notes": ["The gradients are for atoms at rest. Vzz is the tensor's principal value of largest size. A coupling is the size of eQVzz/h, for the isotope's tabulated quadrupole moment Q (Stone, IAEA, INDC(NDS)-0833, 2021). A site's number counts its element's sites in the structure's order.", "The gradients are those of the magnetic state, whose order, uneven filling of the orbitals or slight distortion can give a site a gradient or an asymmetry that the structure's symmetry forbids. Where it makes a site's atoms differ, the largest is given. An NQR line leaves out the hyperfine field of that order, which would split it.", "The remaining notes are on the crystal's structure and ground state.", "In our tests on oxides, the gap in r²SCAN with a U missed measured ones by 0.5 eV on average, and was about as often too wide as too narrow.", "r²SCAN+U can choose the wrong magnetic order, or give one to a crystal that really has none."], "caution": "The crystal's structure or ground state is in some doubt; see the notes after the results.", "values": {"sites": {"Ba": {"Vzz_1e21_V_per_m2": 14.5, "asymmetry": 0.62, "isotope": "137Ba", "quadrupole_coupling_size_MHz": 82.8, "highest_NQR_line_MHz": 44.0}, "Co": {"Vzz_1e21_V_per_m2": 21.2, "asymmetry": 0.27, "Vzz_axis": "at 41° to its shortest bond (to O)", "isotope": "59Co", "quadrupole_coupling_size_MHz": 215, "highest_NQR_line_MHz": 45.7}, "P1": {"Vzz_1e21_V_per_m2": 4.46, "asymmetry": 0.23}, "P2": {"Vzz_1e21_V_per_m2": 4.99, "asymmetry": 0.22}, "O1": {"Vzz_1e21_V_per_m2": 9.38, "asymmetry": 0.08, "isotope": "17O", "quadrupole_coupling_size_MHz": 5.8, "highest_NQR_line_MHz": 1.74}, "O2": {"Vzz_1e21_V_per_m2": 9.21, "asymmetry": 0.5, "isotope": "17O", "quadrupole_coupling_size_MHz": 5.7, "highest_NQR_line_MHz": 1.64}, "O3": {"Vzz_1e21_V_per_m2": 12.7, "asymmetry": 0.53, "isotope": "17O", "quadrupole_coupling_size_MHz": 7.88, "highest_NQR_line_MHz": 2.25}, "O4": {"Vzz_1e21_V_per_m2": 8.75, "asymmetry": 0.43, "isotope": "17O", "quadrupole_coupling_size_MHz": 5.42, "highest_NQR_line_MHz": 1.57}, "O5": {"Vzz_1e21_V_per_m2": 8.93, "asymmetry": 0.54, "isotope": "17O", "quadrupole_coupling_size_MHz": 5.53, "highest_NQR_line_MHz": 1.58}, "O6": {"Vzz_1e21_V_per_m2": 9.49, "asymmetry": 0.13, "isotope": "17O", "quadrupole_coupling_size_MHz": 5.88, "highest_NQR_line_MHz": 1.76}, "O7": {"Vzz_1e21_V_per_m2": 10.2, "asymmetry": 0.33, "isotope": "17O", "quadrupole_coupling_size_MHz": 6.34, "highest_NQR_line_MHz": 1.86}}}, "structure": {"cell": {"a": 6.124, "b": 6.25, "c": 7.849, "alpha": 96.1, "beta": 102.14, "gamma": 105.28}, "sites": [["Ba", "1a", 0, 0, 0], ["Co", "2i", 0.379, 0.6907, 0.2278], ["P", "2i", 0.1824, 0.4655, 0.8083], ["P", "2i", 0.4841, 0.2468, 0.3349], ["O", "2i", 0.0659, 0.6843, 0.2652], ["O", "2i", 0.2141, 0.6436, 0.9671], ["O", "2i", 0.2565, 0.5991, 0.6564], ["O", "2i", 0.3113, 0.3624, 0.2421], ["O", "2i", 0.3369, 0.3107, 0.8478], ["O", "2i", 0.4361, 0.0222, 0.2176], ["O", "2i", 0.475, 0.232, 0.5234]], "relaxed_in": "r²SCAN+U (U = 2.3 eV on Co)", "starting_structure": "a guess, made by putting other elements into another crystal's structure, and relaxing or resizing it with learned potentials"}, "ground_state": {"method": "r²SCAN+U", "program": "dft", "energy_above_hull_meV_per_atom": 13, "magnetic_order": "antiferromagnetic", "kind_of_order_is_decided_in_this_method": false}, "notes_on_the_results": {"notes": ["By Löwdin's projections, Co's d orbitals hold 6.77 electrons, and dxy + dx²−y² − (dxz + dyz)/2 − dz² is +0.73, with z along the axis of Vzz. These counts move charge from anions to cations, so they compare only between sites with like neighbours, and to about 0.03 electron. A positive imbalance makes Vzz more positive, but uneven p orbitals, which aren't counted, often outweigh it.", "The remaining notes are on the crystal's structure and ground state.", "The electrons with a U may settle in several states, and this is the lowest that a search found in this cell."]}, "run_times": {"this_property": ["r²SCAN+U single point with electric field gradients (42 atoms, 75 k-points, spin-polarised): 3.1 min on 16 vCPUs (AMD EPYC).", "r²SCAN+U single point (42 atoms, 75 k-points, spin-polarised): 2.9 min on 16 vCPUs (AMD EPYC).", "Together these used 96 vCPU-minutes."]}}